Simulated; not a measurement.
{"formula": "Ca2MgPd2", "space_group": "C2/c", "property": "optical response and colour of a metal", "method": {"name": "r²SCAN", "program": "dft", "known_error": "In our tests on 21 metals, its reflectance near 633 nm missed the measured one by 4 percentage points in the median, but by 19 to 28 in copper, TiN and AuAl₂, and in an earlier test by 38 in VN."}, "notes": ["The spectrum is that of independent particles, without local fields or spin–orbit coupling. The free electrons' damping isn't calculated, but taken as 0.1 eV. The transitions between bands are smeared by 0.1 eV, and their lifetimes, which would smooth peaks and dips, are left out.", "A reflectance is a flat surface's at normal incidence, and the colour is that of its mirror reflection in daylight. They and ε are means over polarisations. The film is free-standing and has that mean ε, and the sunlight is AM1.5G. The sphere is far smaller than the wavelength, and a value for a range is a mean over photon energy.", "The lowest plasmon is taken as the first energy at which ε₁ rises through zero with an ε₂ under 2, or under 5 if that zero is sharp. The strongest peak of energy loss can lie far higher. Over 8 eV ε₁ often grazes zero, so the plasmon can be many eV wide, and another zero could have counted. Its energy hasn't been tested against measurement."], "caution": "The crystal's structure or ground state is in some doubt; see the notes after the results.", "structure": {"cell": {"a": 10.21, "b": 5.753, "c": 8.004, "beta": 103.75}, "sites": [["Ca", "8f", 0.1496, 0.1396, 0.1484], ["Mg", "4e", 0, 0.6228, 0.25], ["Pd", "8f", 0.1338, 0.361, 0.5051]], "relaxed_in": "r²SCAN", "starting_structure": "a calculated one from the Alexandria database"}, "values": {"unscreened_plasma_energy_of_free_electrons_eV": 4.12, "least_unscreened_plasma_energy_over_polarisations_eV": 3.59, "polarisation_of_plasmon_and_onset": "in the direction in which the crystal conducts best", "lowest_plasmon_eV": 8.23, "interband_onset_eV": null, "reflectance_percent": {"450 nm": 43, "550 nm": 61, "633 nm": 69, "650 nm": 69}, "permittivity_at_633_nm": {"ε1": -9.6, "ε2": 8.9}, "interband_ε2": {"0.5 eV": 84, "0.75 eV": 41, "1 eV": 28, "1.25 eV": 21, "1.5 eV": 16, "2 eV": 8.2, "3 eV": 6.1, "5 eV": 3.6}, "plasmonic_quality_−ε1/ε2_at_633_nm": 1.1, "colour_CIELAB": {"L*": 82, "a*": 1, "b*": 17, "C*": 17}, "sunlight_absorbed_by_an_opaque_piece_percent": 35, "daylight_through_a_10_nm_film_percent": 47, "width_of_hyperbolic_range_eV": 0.0, "absorption_of_a_small_sphere_in_water_um2_per_um3": {"400 to 700 nm": 35, "700 to 1350 nm": 5.6}, "mean_interband_ε2_from_800_to_2500_nm": 34}, "ground_state": {"method": "r²SCAN", "program": "dft", "energy_above_hull_meV_per_atom": 9, "magnetic_order": "none"}, "notes_on_the_results": {"notes": ["The free electrons' plasma energy is 4.12 eV (4.7 at 37° from a, 4.0 along b and 3.6 at 50° from c). The plasmon is given for light polarised in the direction in which the crystal conducts best. With the transitions between bands, the lowest plasmon lies at 8.23 eV, where that polarisation's ε₁ rises through zero and ε₂, with the free electrons' part, is 1.3.", "For light polarised in the direction in which the crystal conducts best, the ε₂ of the transitions between bands is already over 1 at 0.3 eV, the lowest energy that is looked at, so no onset is given. A clear window, in which it stays under 1 just above the plasmon, is looked for only where the plasmon lies under 5 eV.", "At 633 nm, depending on the polarisation, the reflectance runs from 65 to 71%, a contrast of 6 points.", "The absorption of a small sphere of it in water has no strong, clear peak between 0.5 and 5 eV, but rises to 115 μm² per μm³ by 5 eV. The sphere's plasmon needs ε₁ near −3.5 and a small ε₂.", "From 3.60 eV to 4.15 eV, ε₁ is negative for one polarisation and positive for another, and that is the widest of several such stretches. But to count as hyperbolic it has to be larger in size than ε₂ in both, and no such range is 0.05 eV wide. Within that stretch it comes nearest at 4.00 eV, where ε is −2.3 + 4.0i at 34° from a and 0.90 + 6.4i along b.", "The remaining notes are on the crystal's structure and ground state.", "The crystal lies 9 meV per atom above another structure of this formula, one from the Materials Project in space group Immm."]}, "run_times": {"this_property": ["r²SCAN single point with independent-particle optics (10 atoms, 288 k-points, 144-point k-mesh for the optics, 172 bands, k·p interpolation between the k-points): 79 s on 16 vCPUs (AMD EPYC)."]}}